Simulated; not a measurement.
{"formula": "Ti2Pt2AlSb", "space_group": "I-42d", "property": "band gap", "method": {"name": "HSE06, without phonons or spin–orbit coupling, but for the values that name the coupling", "program": "dft", "known_error": "In our tests on nine compounds of Pd, Pt or Ir without moments, none an oxide, fluoride or chloride, HSE06 missed the measured gap by 0.3 eV on average, either way."}, "notes": ["The change that spin–orbit coupling makes to the gap is from HSE06 made self-consistent with it.", "Coordinates of k are in the reciprocal axes of the conventional cell."], "values": {"band_gap_eV": 1.46, "gap_type": "direct", "valence_top_at": "Γ", "conduction_bottom_at": "Γ", "least_direct_gap_eV": 1.46, "band_gap_with_spin_orbit_eV": 1.37, "least_direct_gap_with_spin_orbit_eV": 1.37}, "structure": {"cell": {"a": 6.091, "c": 12.174}, "sites": [["Ti", "8c", 0, 0, 0.2446], ["Pt", "8d", 0.2363, 0.25, 0.125], ["Al", "4a", 0, 0, 0], ["Sb", "4b", 0, 0, 0.5]], "relaxed_in": "r²SCAN", "starting_structure": "a calculated one from the Open Quantum Materials Database"}, "ground_state": {"method": "r²SCAN", "program": "dft", "energy_above_hull_meV_per_atom": 0, "band_gap_eV": 0.95, "band_gap_with_spin_orbit_eV": 0.84, "magnetic_order": "none"}, "notes_on_the_results": {"notes": ["The valence bands are as high at a point near k = (0.2, 0.2, 0), to within 0.01 eV."]}, "run_times": {"this_property": ["HSE06 single point with band energies, 3 runs (12 atoms): from 22 s (16 k-points, bands at 1 k-point) to 61 s (75 k-points, bands at 4 k-points) on 16 vCPUs (AMD EPYC), summing to 2.4 min.", "HSE06+SOC single point with band energies (12 atoms, 16 k-points, bands at 1 k-point): 2.5 min on 16 vCPUs (AMD EPYC).", "Together these used 78 vCPU-minutes."]}}